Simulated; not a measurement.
{"material": "amorphous SiO₂/largely crystalline HfO₂ with an oxide layer of 75% Ga and 25% Nb", "family": "dipole layers between amorphous silica and largely crystalline hafnia", "design": {"dopant": "Nb", "codopant": "Ga", "share": 75}, "added_cations_1e14_per_cm2": {"Ga": 5.44, "Nb": 1.81}, "method": "Learned potentials made this structure. NEP89 quenched the two films, and PET-MAD relaxed them, and then, with every mass set to 25 u, melted the middle of the stack at 5000 K, held it at 3200 K for 4.5 ps, cooled it to 1400 K in 9 ps and then to 100 K, and relaxed it. r²SCAN at 500 eV (PAW, Γ point, dipole correction) then relaxed it for up to 12 steps, towards 0.12 eV/Å. Atoms tagged 0 stayed where the potentials put them, and those tagged 2 moved as one body. The undoped stacks' and crystalline oxides' values were calculated beforehand in the DFT code, with the same PAW files. A threshold shift is the vacuum step of a blank, which is the same stack with a layer of HfO₂, less this stack's.", "check_against_measurements": "This method missed its check: for six elements, differences between mean shifts were 0.32 V off, where 0.25 was allowed and predicting no change gives 0.44. That supports a large change's direction, and not its size. The other quantities are unchecked. No measured shift was compared for Ga. No measured shift was compared for Nb.", "limits": "There is no silicon channel, gate metal or fixed charge, and the layer was put at the interface by hand. The potentials have no explicit long-range electrostatics. PET-MAD's energies favour large dipoles more than r²SCAN's do, so it probably exaggerates differences between layers. The slab's free faces can set its gap. The melt's height is fixed by an assumed volume for each oxide, which the added thickness mostly repeats.", "note": "This is one small glass. Its step scatters from glass to glass by 0.6 to 1.2 V, depending on the layer, so only the mean of many is a prediction. A state's shares are as the DFT code divides it among the atoms, and another division would give other shares.", "zero_of_the_shifts": "The blank only adds HfO₂ to HfO₂, which should shift nothing, yet its vacuum step lies 0.26 ± 0.05 V from that of the stack with no layer, for an unknown cause. So the zero of these shifts is unsure by about that much, and those from the blank were mostly more negative than the measured ones.", "threshold_shift_of_all_cells_V": {"mean": 0.107, "standard_error": 0.062, "cells": 126, "mean_from_the_stack_with_no_layer": 0.369}, "r2SCAN": {"vacuum_step_hafnia_less_silica_eV": -2.42, "slab_gap_eV": 3.454, "highest_filled_state_shares": {"O": 0.95, "Si": 0.01, "Hf": 0.0, "Ga": 0.04, "Nb": 0.0}, "lowest_empty_state_shares": {"O": 0.32, "Si": 0.01, "Hf": 0.07, "Ga": 0.04, "Nb": 0.56}, "threshold_shift_V": 0.745, "largest_force_left_eV_per_angstrom": 0.098, "dopants": {"Ga": {"effective_coordination_number": 3.74, "oxygen_bond_angstrom": 1.852, "share_of_its_oxygens_on_Si": 0.5, "share_of_its_oxygens_on_Hf": 0.3}, "Nb": {"effective_coordination_number": 5.01, "oxygen_bond_angstrom": 1.965, "share_of_its_oxygens_on_Si": 0.17, "share_of_its_oxygens_on_Hf": 0.58}}, "Si_O_Si_bridges": 40, "oxygens_on_one_Si": 16, "O_O_bonds": 0}, "structure_from_the_learned_potentials": {"cell_angstrom": [10.5, 10.5, 29.0], "elements": "O O O Si O O O Si Si Si O O O O Si O O O O O O O O O O Si Si O O O Si Si O Si O O Si O O O Si Si Si O Si O O Si O O O O O O O O Si O Si O O Si Si O Si O Si Si O Si O O O Hf O O Hf O O Hf O O O Hf O O Hf Hf Hf O O Hf Hf O O O Hf Hf O O O O O O O Hf O Hf Hf Hf O O O O O O O Hf O O Hf O O Hf O Hf O O O Hf Hf O Hf O O O O O O O O Hf Hf O O O Ga O Ga O O O O O Ga Ga Nb Ga O Nb O O O O Ga O", "tags": "1001110110101101100000101001101011100010000010100111001000101100001101112212211111121222211122112122221221111212122211112211211111112121122221211111111111111111111111", "positions_angstrom": [[8.347, 0.021, 12.041], [8.244, 7.063, 5.135], [1.873, 1.411, 6.954], [1.088, 1.972, 11.895], [10.328, 5.623, 11.968], [2.365, 6.29, 10.124], [1.326, 9.439, 7.223], [6.276, 5.038, 10.416], [9.924, 2.757, 9.577], [7.905, 9.722, 8.43], [7.578, 2.47, 12.809], [9.821, 8.393, 6.413], [8.421, 7.918, 11.166], [2.119, 2.839, 12.781], [4.308, 3.884, 6.343], [1.688, 0.503, 11.674], [5.804, 3.528, 9.937], [9.495, 9.501, 8.76], [7.973, 9.884, 5.219], [5.726, 4.216, 5.62], [7.394, 2.097, 5.487], [3.8, 10.243, 7.448], [9.61, 8.728, 14.801], [7.485, 3.846, 7.536], [7.228, 5.721, 9.285], [7.238, 3.66, 5.923], [0.405, 1.994, 6.703], [0.782, 2.668, 10.443], [7.161, 4.834, 11.727], [1.698, 5.361, 7.69], [5.98, 6.905, 17.139], [2.68, 9.256, 8.071], [3.325, 3.897, 10.427], [1.958, 9.488, 11.188], [8.755, 1.991, 10.403], [7.784, 0.582, 7.549], [1.443, 4.853, 6.159], [3.001, 4.612, 5.649], [2.879, 5.474, 12.547], [8.394, 4.509, 5.145], [8.338, 4.94, 8.394], [3.43, 1.327, 7.343], [1.965, 6.646, 8.629], [0.536, 7.417, 8.686], [7.585, 9.271, 11.328], [4.382, 4.26, 7.947], [9.446, 4.287, 9.361], [0.031, 8.687, 7.816], [7.431, 8.528, 7.391], [2.324, 9.603, 9.606], [3.244, 8.879, 11.956], [6.304, 8.955, 12.251], [0.649, 3.451, 6.066], [0.347, 5.81, 5.356], [7.107, 9.744, 9.817], [4.195, 2.248, 6.256], [9.213, 5.822, 5.671], [9.158, 5.789, 7.298], [6.847, 3.928, 13.036], [9.852, 1.128, 5.823], [5.19, 5.502, 16.965], [0.723, 8.544, 14.783], [8.248, 0.815, 5.995], [3.086, 7.684, 8.01], [8.273, 8.459, 5.976], [10.147, 2.132, 8.098], [3.389, 5.421, 11.038], [4.33, 3.343, 9.287], [3.798, 1.894, 8.816], [8.67, 1.598, 11.989], [0.689, 8.597, 11.549], [4.929, 5.905, 10.748], [9.234, 1.052, 21.59], [5.311, 9.888, 22.29], [7.745, 9.225, 20.025], [4.037, 2.746, 23.488], [5.51, 6.209, 21.978], [2.171, 8.836, 19.125], [1.108, 8.027, 16.344], [1.758, 4.78, 19.336], [7.514, 4.763, 14.243], [9.865, 5.785, 19.746], [5.494, 2.935, 17.055], [2.93, 7.771, 23.234], [1.104, 7.02, 14.245], [1.142, 4.422, 21.795], [5.404, 2.676, 21.948], [7.864, 1.009, 23.126], [0.472, 6.418, 21.778], [1.639, 9.834, 14.505], [4.055, 0.216, 17.322], [8.033, 0.587, 19.785], [2.69, 4.425, 23.097], [3.491, 9.726, 23.683], [8.921, 3.704, 21.255], [9.644, 7.926, 21.135], [0.072, 2.62, 22.055], [4.274, 0.875, 19.293], [6.109, 8.157, 22.779], [6.959, 5.996, 23.475], [3.896, 4.329, 21.452], [6.424, 4.394, 21.571], [5.084, 2.646, 19.865], [8.824, 9.53, 23.088], [1.236, 8.366, 22.325], [2.769, 0.535, 15.735], [3.77, 2.099, 14.891], [4.674, 9.736, 12.923], [0.83, 1.89, 18.146], [8.085, 7.63, 22.649], [2.386, 1.357, 19.194], [9.233, 2.679, 23.607], [7.126, 6.532, 18.225], [1.559, 2.755, 23.66], [1.66, 6.18, 23.539], [1.214, 0.763, 22.119], [4.957, 6.171, 19.807], [8.428, 7.387, 19.446], [8.411, 2.976, 16.056], [7.332, 3.783, 18.64], [10.321, 9.859, 21.526], [3.964, 7.799, 21.576], [4.813, 9.583, 20.076], [5.408, 4.427, 18.895], [6.248, 0.066, 23.865], [9.218, 3.937, 19.227], [7.322, 6.779, 21.007], [2.069, 6.429, 20.378], [1.547, 6.162, 17.872], [3.814, 7.88, 19.552], [3.708, 3.646, 16.273], [4.377, 9.751, 14.955], [7.996, 4.322, 22.973], [9.432, 6.047, 16.135], [6.527, 0.948, 21.561], [0.309, 3.948, 17.833], [6.475, 0.907, 18.678], [6.758, 2.761, 23.456], [9.389, 6.055, 22.985], [3.914, 0.95, 21.612], [4.115, 6.037, 23.497], [0.608, 9.09, 18.046], [2.789, 1.145, 23.258], [8.989, 1.801, 18.388], [0.967, 0.184, 16.98], [10.209, 10.27, 19.554], [8.645, 7.756, 16.015], [4.957, 8.123, 17.638], [9.032, 4.463, 15.109], [0.339, 4.53, 14.679], [9.236, 8.291, 17.762], [6.776, 7.812, 15.987], [10.134, 1.892, 12.65], [0.447, 2.898, 19.972], [5.452, 9.674, 16.476], [3.933, 2.554, 13.036], [1.028, 5.949, 16.089], [1.167, 5.353, 13.132], [4.586, 1.03, 12.335], [7.19, 2.054, 17.089], [6.818, 0.446, 16.195], [5.253, 3.779, 13.282], [2.17, 2.37, 16.673], [3.371, 4.126, 18.338], [10.034, 7.263, 11.418], [2.642, 5.159, 15.578]]}, "structure_after_r2SCAN": {"cell_angstrom": [10.5, 10.5, 29.0], "elements": "O O O Si O O O Si Si Si O O O O Si O O O O O O O O O O Si Si O O O Si Si O Si O O Si O O O Si Si Si O Si O O Si O O O O O O O O Si O Si O O Si Si O Si O Si Si O Si O O O Hf O O Hf O O Hf O O O Hf O O Hf Hf Hf O O Hf Hf O O O Hf Hf O O O O O O O Hf O Hf Hf Hf O O O O O O O Hf O O Hf O O Hf O Hf O O O Hf Hf O Hf O O O O O O O O Hf Hf O O O Ga O Ga O O O O O Ga Ga Nb Ga O Nb O O O O Ga O", "tags": "1001110110101101100000101001101011100010000010100111001000101100001101112212211111121222211122112122221221111212122211112211211111112121122221211111111111111111111111", "positions_angstrom": [[8.453, -0.002, 12.048], [8.244, 7.063, 5.135], [1.873, 1.411, 6.954], [1.173, 2.009, 11.883], [10.426, 5.667, 12.05], [2.381, 6.295, 10.128], [1.326, 9.439, 7.223], [6.312, 5.016, 10.435], [9.957, 2.765, 9.573], [7.905, 9.722, 8.43], [7.649, 2.426, 12.817], [9.821, 8.393, 6.413], [8.498, 7.915, 11.213], [2.211, 2.894, 12.767], [4.308, 3.884, 6.343], [1.794, 0.548, 11.675], [5.829, 3.515, 9.942], [9.495, 9.501, 8.76], [7.973, 9.884, 5.219], [5.726, 4.216, 5.62], [7.394, 2.097, 5.487], [3.8, 10.243, 7.448], [9.924, 8.692, 14.911], [7.485, 3.846, 7.536], [7.258, 5.719, 9.316], [7.238, 3.66, 5.923], [0.405, 1.994, 6.703], [0.826, 2.7, 10.438], [7.152, 4.805, 11.777], [1.698, 5.361, 7.69], [6.352, 6.808, 17.239], [2.68, 9.256, 8.071], [3.362, 3.914, 10.417], [2.041, 9.523, 11.202], [8.818, 1.979, 10.419], [7.784, 0.582, 7.549], [1.443, 4.853, 6.159], [3.001, 4.612, 5.649], [3.02, 5.495, 12.538], [8.394, 4.509, 5.145], [8.338, 4.94, 8.394], [3.43, 1.327, 7.343], [1.965, 6.646, 8.629], [0.536, 7.417, 8.686], [7.653, 9.269, 11.337], [4.382, 4.26, 7.947], [9.45, 4.286, 9.363], [0.031, 8.687, 7.816], [7.431, 8.528, 7.391], [2.332, 9.61, 9.608], [3.336, 8.906, 11.947], [6.368, 8.983, 12.268], [0.649, 3.451, 6.066], [0.347, 5.81, 5.356], [7.142, 9.731, 9.839], [4.195, 2.248, 6.256], [9.213, 5.822, 5.671], [9.158, 5.789, 7.298], [6.968, 3.891, 13.104], [9.852, 1.128, 5.823], [5.56, 5.405, 17.07], [1.034, 8.516, 14.816], [8.248, 0.815, 5.995], [3.086, 7.684, 8.01], [8.273, 8.459, 5.976], [10.147, 2.132, 8.098], [3.447, 5.44, 11.001], [4.356, 3.336, 9.279], [3.798, 1.894, 8.816], [8.759, 1.578, 11.998], [0.77, 8.648, 11.62], [4.981, 5.916, 10.72], [9.62, 0.949, 21.71], [5.696, 9.786, 22.41], [8.149, 9.109, 20.159], [4.423, 2.643, 23.608], [5.896, 6.106, 22.098], [2.606, 8.715, 19.159], [1.475, 7.989, 16.358], [2.019, 4.761, 19.343], [7.776, 4.684, 14.258], [10.228, 5.651, 19.861], [5.786, 2.81, 17.162], [3.316, 7.669, 23.354], [1.376, 6.981, 14.27], [1.528, 4.319, 21.915], [5.79, 2.573, 22.068], [8.25, 0.906, 23.246], [0.858, 6.315, 21.898], [1.954, 9.808, 14.549], [4.407, 0.127, 17.43], [8.39, 0.469, 19.903], [3.076, 4.322, 23.217], [3.877, 9.624, 23.803], [9.281, 3.584, 21.379], [10.035, 7.818, 21.251], [0.458, 2.517, 22.175], [4.642, 0.77, 19.402], [6.495, 8.054, 22.899], [7.344, 5.894, 23.595], [4.282, 4.226, 21.572], [6.81, 4.292, 21.691], [5.417, 2.552, 19.975], [9.21, 9.427, 23.208], [1.622, 8.264, 22.445], [3.072, 0.452, 15.862], [3.89, 2.06, 14.939], [4.749, 9.725, 12.973], [1.201, 1.744, 18.323], [8.471, 7.528, 22.769], [2.744, 1.205, 19.38], [9.619, 2.576, 23.727], [7.493, 6.444, 18.34], [1.945, 2.652, 23.78], [2.046, 6.077, 23.659], [1.6, 0.66, 22.239], [5.351, 6.074, 19.927], [8.816, 7.259, 19.561], [8.679, 2.922, 16.143], [7.652, 3.66, 18.739], [10.707, 9.756, 21.646], [4.35, 7.696, 21.696], [5.208, 9.485, 20.199], [5.725, 4.326, 18.999], [6.634, -0.037, 23.985], [9.548, 3.794, 19.34], [7.715, 6.674, 21.13], [2.42, 6.348, 20.46], [1.714, 6.141, 17.91], [4.229, 7.786, 19.669], [4.031, 3.562, 16.359], [4.653, 9.698, 15.048], [8.382, 4.22, 23.093], [9.742, 5.958, 16.184], [6.913, 0.845, 21.681], [0.607, 3.787, 17.963], [6.832, 0.802, 18.813], [7.144, 2.658, 23.576], [9.774, 5.952, 23.105], [4.3, 0.847, 21.732], [4.501, 5.934, 23.617], [1.005, 8.933, 18.136], [3.175, 1.042, 23.378], [9.322, 1.682, 18.504], [1.33, 0.063, 17.114], [10.621, 10.14, 19.66], [8.992, 7.685, 16.117], [5.327, 8.026, 17.737], [9.284, 4.389, 15.146], [0.6, 4.496, 14.692], [9.61, 8.17, 17.872], [7.138, 7.706, 16.082], [10.226, 1.902, 12.653], [0.784, 2.78, 20.108], [5.764, 9.586, 16.547], [4.024, 2.57, 13.099], [1.324, 5.923, 16.065], [1.321, 5.284, 13.1], [4.659, 1.027, 12.422], [7.52, 1.963, 17.206], [7.141, 0.352, 16.32], [5.391, 3.738, 13.494], [2.565, 2.26, 16.904], [3.68, 4.134, 18.427], [10.125, 7.304, 11.485], [2.93, 5.072, 15.687]]}, "run_times": ["melt and quench of 2 cells with the learned potential PET-MAD, 64 runs (166 atoms): 2,062 to 4,913 s each on 4 vCPUs (AMD EPYC, Intel Xeon).", "r²SCAN relaxation, 128 runs (166 atoms): 105 to 1,262 s each on 16 vCPUs (AMD EPYC, Intel Xeon).", "HSE06 single point, 4 runs (166 atoms): 441 to 734 s each on 16 vCPUs (AMD EPYC)."]}